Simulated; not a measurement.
{"formula": "Sr2PdO3", "space_group": "Immm", "property": "orbital make-up of the electronic states", "method": {"name": "r²SCAN, with Löwdin's projections of the states", "program": "our DFT code", "known_error": "In our tests on 61 crystals, our DFT code and VASP agreed within 0.05 eV on a centre and 1 point on a share nine times in ten, but another choice of orbitals often changes a share by 10 to 60% of itself, and typically moves a centre by 0.1 eV, or by 0.3 for an early metal's d and 0.7 for a metal's p."}, "notes": ["Our DFT code projects the states on free atoms' orbitals, made orthogonal by Löwdin's method, and our own script averages over energy, so counts and shares are approximate.", "A shell's centre is the mean energy of the middle 80% of its filled states, over all its element's atoms, and its marks are the means around their 10% and 90% points. Its count includes its share of the bonds, so a formally empty shell has one too.", "What a shell has below the lowest energy that is counted, as in the 2s bands of N, O and F, is left out, so its count can be short.", "Energies are from the valence-band top, and states are counted down to −12 eV. A shell may have gaps between its marks, so its centre is a mean and needn't be a level. Weight in a distant band can pull a mark far out, and the centre too.", "The shares of the highest filled and the lowest empty state are means over any states that are degenerate with them. Those within 0.3 eV can differ, since a flatter band nearby can outweigh that state.", "The rest of the states lies in shells that aren't named, such as most elements' outer s, or in no orbital, as between the atoms. Most metals' empty p shells aren't projected on, so their neighbours' counts and shares take in part of that weight.", "The empty d shell of Sr is projected on for the shares, and not for the counts.", "The d shell of Sr is wide enough to take in part of the neighbours' states, so its weight in the filled states can be too high."], "caution": "The crystal's structure or ground state is in some doubt; see the notes after the results.", "values": {"filled_shells": {"Pd 4d": {"electrons_per_atom": 8.6, "centre_eV": -2.66, "lower_mark_eV": -5.1, "upper_mark_eV": -0.5}, "O 2p": {"electrons_per_atom": 5.2, "centre_eV": -2.75, "lower_mark_eV": -4.9, "upper_mark_eV": -0.8}}, "shares_within_0.3_eV_of_the_valence_band_top_percent": {"Pd 4d": 51, "O 2p": 44, "Sr 4d": 3, "the rest": 2}, "shares_within_0.3_eV_of_the_conduction_band_bottom_percent": {"Pd 4d": 56, "O 2p": 23, "Sr 4d": 3, "the rest": 18}, "shares_of_the_highest_filled_state_percent": {"Pd 4d": 53, "O 2p": 44, "Sr 4d": 2, "the rest": 1}, "shares_of_the_lowest_empty_state_percent": {"Pd 4d": 60, "O 2p": 20, "Sr 4d": 4, "the rest": 16}}, "structure": {"cell": {"a": 3.534, "b": 4, "c": 12.796}, "sites": [["Sr", "4i", 0, 0, 0.353], ["Pd", "2a", 0, 0, 0], ["O", "2d", 0.5, 0, 0.5], ["O", "4i", 0, 0, 0.1602]], "relaxed_in": "r²SCAN", "starting_structure": "a measured one from the Crystallography Open Database"}, "ground_state": {"method": "r²SCAN", "program": "our DFT code", "energy_above_hull_meV_per_atom": 0, "magnetic_order": "none"}, "notes_on_the_results": {"notes": ["The remaining notes are on the crystal's structure and ground state.", "In our tests on compounds of Rh, Ir, Pd, Pt or Au with oxygen or a halogen, so narrow a gap in r²SCAN was typically 45 to 65% narrower than HSE06's, which may itself be too wide."]}, "run_times": {"this_property": ["Our DFT code, r²SCAN single point with density of states, 2 runs (6 atoms, 9×9×9 k-mesh, 16×16×16 k-mesh for the density of states): 7 to 10 s each on 16 vCPUs (AMD EPYC).", "Of these, the runs added for the analysis of the shells used 2.7 vCPU-minutes.", "Of these, the runs added for the analysis of the band edges used 1.9 vCPU-minutes."]}}